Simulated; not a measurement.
{"film": "amorphous In–Ga–Zn oxide (In:Ga:Zn = 2:3:1)", "defect": "an oxygen vacancy", "method": "Plane-wave PAW DFT in VASP 6.6.1, with the potentials In_d, Ga_d_GW, Zn, O and H, at 450 eV, in a periodic amorphous cell of about 72 metal atoms, made self-consistent at the one k-point (¼, ¼, ¼). Each run begins with a rough one in PBEsol, which in a charged cell gives a BRMIX warning, as it starts from neutral atoms. Every run is a single point at a structure that r²SCAN relaxed in our DFT code, in a cell that a learned potential had quenched. A defect's structure is a minimum from a search about one site. It needn't be the lowest there, nor its charge the stable one. The cell has one defect for about 100 O, and a uniform background cancels any charge. Its O are matched to the perfect film's by the least movement, which also names any vacant site, and a distance from the defect is from the nearest of that site and its H. The O K edge is the absorption of X-rays by one O's 1s electron, in the dipole approximation, as the mean of three polarisations. The cell is made self-consistent, without spin, with a whole 1s electron or half of one taken from that O and from the cell, in the meta-GGA r²SCAN or LAK. With that density held, the empty levels are found at four special k-points. A line's energy is its level, plus the cost in total energy of the whole hole in the same functional, plus one constant for each method, which puts crystalline ZnO's highest peak at 537.6 eV, the median of seven published spectra, which span 1.1 eV. Lines are Gaussians, 1 eV wide at half height, and there are no vibrations or excitations of a second electron. Everything is for 528 to 548 eV. The edge is where the cross-section first reaches 0.25 Mb, the mean energy is weighted by it, and a peak is a maximum that stands out by 3% of the highest. An initial-state shift is the depth of r²SCAN's 1s level with no hole, less the mean in the perfect cell. For that, the levels of the half of the atoms that lie furthest from the defect are aligned with the perfect cell's. The O is the hydroxyl's, or at a vacancy the one within 4 Å whose level the vacancy changes most, up or down. It's compared with the O at the same site of the perfect film. A film's spectrum would be the mean over all its O. In, Ga and Zn count as bonded to O within 2.65, 2.35 and 2.5 Å, and to H within 2.45, 2.2 and 2.25, and H to O within 1.3.", "film's_making": "The film is modelled by 8 cubic, periodic and stoichiometric cells of 174 atoms, with no surface and no hydrogen of their own. A learned potential cooled each from a melt, at 10 K/ps from 1,900 to 700 K, at no pressure. r²SCAN relaxed the cells to zero pressure, though a cube keeps a shear stress of about 1 GPa, and aged them: it put a vacancy (neutral, and +2) or a proton at each O, or a hydride beside each metal atom, relaxed, undid that and relaxed again, and kept any form that was over 0.04 eV lower with no O–O or metal–metal bond. A wider search can still find lower ones. A sputtered or ALD film isn't made so, and its structure may differ.", "known_errors": "At three sites in r²SCAN with a whole hole, a 3×3×3 mesh in place of the four k-points changed the cross-section by 1% on average, and moved the edge and peaks by at most 0.1 eV, though a faint peak can come or go. No larger cell was tried, and no second code has repeated a spectrum.", "lab_check": "Six measured peaks of crystalline β-Ga₂O₃, In₂O₃ and Mg(OH)₂ were compared with our nearest ones. On the scale that we had fixed beforehand, from the highest peaks of ZnO and MgO, r²SCAN's with a whole hole were 1.0 eV off on average, or 30% of the peaks' spacing, which misses our bar of 15%. That matched different peaks of MgO, so after seeing the spectra we set the scale here on ZnO alone. On it the miss is 0.5 eV (15%) with a whole hole in either functional, which is no fresh test. Half a hole does as well on the oxides, but gives no separate first peak in the hydroxide. The heights weren't checked, and we found no measured spectrum of a film like these or of a defect.", "series": "O K edges: oxygen vacancies in amorphous In–Ga–Zn oxide (In:Ga:Zn = 2:3:1)", "cell": {"name": "cell 5, site 122", "atoms_with_no_defect": "In24 Ga36 Zn12 O102", "side_Å": 12.95, "film's_density_g/cm³": 5.81}, "charge": "0", "metals_about_the_vacant_site_in_the_perfect_film": "InGa2", "atoms_within_4_Å_of_the_defect_or_described_below,_by_their_numbers_in_this_cell,_xyz_in_Å": "the vacant site: 0.00 0.00 0.00; Ga 33: 0.94 0.08 1.40; Ga 28: 1.43 -0.41 -0.93; In 4: -2.60 0.19 -0.22; O 76: -0.04 -1.14 2.48; O 171: 0.70 1.81 2.24; O 166: -2.16 0.97 1.80; O 152: 1.45 0.51 -2.55; O 134: 1.26 -2.28 -1.46; O 164: -1.90 2.27 -0.52; O 122: -2.42 -1.63 0.87; O 124: 2.43 1.90 -0.27; In 20: -1.05 2.72 1.37; O 114: 2.72 -0.22 1.78; Zn 61: -1.94 -0.89 2.73; Ga 57: 0.18 -2.86 2.00; O 86: 3.28 -0.84 -0.93; O 88: -2.84 -0.73 -2.08; Ga 25: -0.14 -2.74 -2.53; Ga 36: 0.20 0.30 -3.88; Ga 56: -2.18 -3.23 -0.03; Zn 60: 1.99 3.23 0.96; O 168: 0.30 3.92 0.25; In 22: -0.91 3.20 -2.13", "O": "atom 114", "is": "the most changed O within 4 Å", "neighbours_(and_how_many_O_each_metal_has)": "Ga at 1.81 Å (4 O), Ga at 1.85 Å (3 O), In at 2.24 Å (6 O)", "from_the_defect_Å": 3.26, "in_the_perfect_film": "Ga at 1.82 Å (4 O), Ga at 1.83 Å (4 O), In at 2.32 Å (6 O)", "moved_from_there_Å": 0.34, "initial-state_shift_in_r²SCAN_eV": -0.29, "of_which_the_change_from_the_perfect_film_eV": -0.25, "absorption_in_the_perfect_film": {"cross-section_in_Mb_at_every_0.5_eV_from_528_eV": {"r²SCAN, whole hole": "0.00 0.00 0.00 0.00 0.00 0.00 0.01 0.05 0.12 0.25 0.43 0.68 0.99 1.12 1.02 0.85 0.83 0.98 0.96 0.85 0.87 0.92 0.84 0.69 0.55 0.46 0.44 0.44 0.40 0.34 0.32 0.29 0.25 0.24 0.24 0.25 0.25 0.26 0.26 0.28 0.32", "r²SCAN, half a hole": "0.00 0.00 0.00 0.00 0.00 0.01 0.03 0.07 0.14 0.22 0.34 0.52 0.72 0.94 1.00 0.89 0.93 1.03 0.99 1.03 1.20 1.26 1.13 0.95 0.78 0.67 0.64 0.60 0.53 0.47 0.41 0.35 0.31 0.31 0.31 0.30 0.30 0.28 0.29 0.32 0.35", "LAK, whole hole": "0.00 0.00 0.00 0.00 0.00 0.00 0.01 0.05 0.13 0.25 0.42 0.66 0.95 1.09 1.03 0.87 0.82 0.94 0.94 0.84 0.85 0.89 0.80 0.66 0.53 0.44 0.42 0.42 0.38 0.34 0.32 0.29 0.26 0.23 0.24 0.24 0.25 0.25 0.25 0.27 0.31"}, "peaks_in_eV_(and_Mb)": {"r²SCAN, whole hole": "534.4 (1.12), 536.7 (1.00), 538.4 (0.92)", "r²SCAN, half a hole": "534.8 (1.02), 536.5 (1.03), 538.4 (1.26)", "LAK, whole hole": "534.5 (1.09), 536.7 (0.96), 538.4 (0.89)"}, "edge_eV": {"r²SCAN, whole hole": 532.51, "r²SCAN, half a hole": 532.63, "LAK, whole hole": 532.49}, "mean_energy_eV": {"r²SCAN, whole hole": 538.34, "r²SCAN, half a hole": 538.78, "LAK, whole hole": 538.32}}, "absorption_with_the_defect": {"cross-section_in_Mb_at_every_0.5_eV_from_528_eV": {"r²SCAN, whole hole": "0.00 0.00 0.00 0.00 0.00 0.01 0.03 0.08 0.19 0.35 0.52 0.71 0.86 0.82 0.75 0.69 0.75 0.92 1.04 0.96 0.91 0.85 0.73 0.63 0.57 0.51 0.48 0.49 0.50 0.49 0.43 0.37 0.32 0.29 0.29 0.29 0.29 0.30 0.32 0.33 0.33", "r²SCAN, half a hole": "0.00 0.00 0.00 0.00 0.01 0.03 0.07 0.13 0.22 0.33 0.41 0.52 0.71 0.85 0.83 0.76 0.75 0.86 1.00 1.10 1.16 1.11 0.99 0.90 0.77 0.67 0.63 0.64 0.66 0.62 0.53 0.45 0.40 0.37 0.36 0.35 0.34 0.35 0.37 0.37 0.35", "LAK, whole hole": "0.00 0.00 0.00 0.00 0.00 0.01 0.03 0.10 0.21 0.36 0.51 0.68 0.80 0.78 0.74 0.71 0.76 0.92 1.00 0.93 0.89 0.83 0.70 0.60 0.55 0.49 0.46 0.45 0.47 0.47 0.43 0.37 0.32 0.29 0.28 0.28 0.28 0.29 0.31 0.32 0.31"}, "peaks_in_eV_(and_Mb)": {"r²SCAN, whole hole": "534.1 (0.86), 537.0 (1.04)", "r²SCAN, half a hole": "534.6 (0.86), 538.0 (1.16), 541.9 (0.66)", "LAK, whole hole": "534.1 (0.81), 537.0 (1.00)"}, "edge_eV": {"r²SCAN, whole hole": 532.21, "r²SCAN, half a hole": 532.14, "LAK, whole hole": 532.13}, "mean_energy_eV": {"r²SCAN, whole hole": 538.68, "r²SCAN, half a hole": 539.03, "LAK, whole hole": 538.65}}, "change_from_the_perfect_film_eV": {"edge": {"r²SCAN, whole hole": -0.3, "r²SCAN, half a hole": -0.49, "LAK, whole hole": -0.36}, "mean energy": {"r²SCAN, whole hole": 0.33, "r²SCAN, half a hole": 0.25, "LAK, whole hole": 0.32}}, "run_times": ["r²SCAN ground state, with core levels and field gradients, in VASP, 2 runs (173 to 174 atoms): 768 to 853 s each on 16 vCPUs (AMD EPYC, Intel Xeon).", "r²SCAN single point with a core hole, and its absorption at that density, in VASP, 2 runs (173 to 174 atoms): 2,503 to 2,604 s each on 16 vCPUs (AMD EPYC).", "r²SCAN single point with half a core hole, and its absorption at that density, in VASP, 2 runs (173 to 174 atoms): 2,718 to 2,822 s each on 16 vCPUs (AMD EPYC, Intel Xeon).", "LAK single point with a core hole, and its absorption at that density, in VASP, 2 runs (173 to 174 atoms): 2,504 to 3,012 s each on 16 vCPUs (AMD EPYC).", "LAK ground state, with core levels and field gradients, in VASP, 2 runs (173 to 174 atoms): 918 to 1,080 s each on 16 vCPUs (AMD EPYC)."]}